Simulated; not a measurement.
{"formula": "FeAl6", "space_group": "Cmcm", "property": "dilute substitutional solute", "of": {"solute": "Ru"}, "method": {"name": "r²SCAN supercell, relaxed in a fixed cell and corrected for its strain", "program": "dft", "known_error": "In pure non-magnetic metals, plain r²SCAN missed 22 measured heats of solution by 0.13 eV on average and up to 0.5, 32 changes of volume by 0.6 Å³ and up to 3.8, with transition metals' the worst, and 18 bindings with a vacancy by 0.07 eV and up to 0.2, and all three heats at saturation were 0.3 to 0.7 eV too high; no compound was checked."}, "notes": ["One atom of Ru took the place of one of Fe or Al in a supercell of 56 atoms that repeats every 9.8 Å, and the atoms were relaxed in the fixed cell. Each of four unlike sites was calculated.", "An element's sites are numbered in the order in which the structure lists them.", "The remaining notes are on the crystal's structure and ground state.", "r²SCAN puts the magnetic metals Cr, Fe and Co too low in energy beside many of their compounds, so one that has been made can seem unstable, most of all where that element is among its competing phases."], "values": {"replaces": "Fe", "heat_of_solution_from_its_element_eV": -2.41, "chemical_potential_of_the_replaced_atom_for_that_heat_from_its_element_eV": -0.94, "heat_of_solution_at_saturation_eV": 0.01, "change_of_volume_Å3_per_solute_atom": 5.9}, "structure": {"cell": {"a": 7.38, "b": 6.408, "c": 8.682}, "sites": [["Fe", "4c", 0, 0.0386, 0.25], ["Al", "8e", 0.1767, 0, 0], ["Al", "8f", 0, 0.3524, 0.0984], ["Al", "8g", 0.1819, 0.7088, 0.25]], "relaxed_in": "r²SCAN", "starting_structure": "a calculated one from the Materials Project"}, "ground_state": {"method": "r²SCAN", "program": "dft", "energy_above_hull_meV_per_atom": 6, "magnetic_order": "none"}, "notes_on_the_results": {"notes": ["Its heat of solution on Fe is −2.41 eV, counted from hcp Ru (space group P6_3/mmc), so dissolving it gives off heat. That is for the growth of the host that favours the solute most, with a chemical potential, counted from the element at 0 K, of −0.94 eV for Fe, in equilibrium with elemental Al and solid Fe₄Al₁₃ from the Materials Project. The heat would be −1.55 eV on Al2, −1.46 eV on Al1 and −0.46 eV on Al3, in the growth that favours each. At saturation the heat on Fe is 0.01 eV, with chemical potentials, counted from the elements at 0 K, of −2.43 eV for Ru and −0.94 eV for Fe, in equilibrium with solid Fe₄Al₁₃ from the Materials Project and solid Ru₄Al₁₃ from the Materials Project. With little or no cost even then, it may dissolve far beyond the dilute limit, or form a compound that isn't listed.", "With the Ru on Fe, relaxing moves the nearest atoms: 10 Al by 0.05 Å outwards on average. The Ru ends 0.03 Å off the site, and as nearest neighbours has 10 Al at 2.47 to 2.63 Å. By the cell's stress and the host's bulk modulus, each atom of Ru would swell the crystal by 5.9 Å³, or 40% of a mean atom's volume. For the fixed cell's strain, 0.01 eV has been taken off its energy there. The Ru has next to no moment.", "On Al2 the Ru would change the volume by −1.6 Å³, and has 10 Al at 2.42 to 2.77 Å and 1 Fe at 2.70 Å. On Al1 it would change the volume by +0.3 Å³, and has 9 Al at 2.51 to 2.66 Å and 2 Fe at 2.83 Å. On Al3 it would change the volume by −2.2 Å³, and has 9 Al at 2.55 to 2.90 Å and 2 Fe at 2.79 Å.", "No site between the atoms was calculated. Each cell was relaxed again after the Ru had been pushed 0.3 Å off its place, so that no symmetry could hold it. That gained no more than 0.02 eV. A lower form may still have been missed. Zero-point motion and the entropy of vibrations are left out."]}, "run_times": {"this_property": ["Choice of a supercell: 4 s on 16 vCPUs (AMD EPYC).", "r²SCAN single point (14 atoms, 768 k-points): 10 s on 16 vCPUs (AMD EPYC).", "r²SCAN single point, 10 runs: from 8 s (14 atoms, 768 k-points) to 87 s (56 atoms, 192 k-points) on 16 vCPUs (AMD EPYC), summing to 8.9 min.", "r²SCAN relaxation in a fixed cell, 12 runs (56 atoms, 3×3×3 k-mesh): from 21 s (4 steps) to 46 s (8 steps) on 16 vCPUs (AMD EPYC), summing to 6.1 min.", "Together these used 4.1 vCPU-hours.", "Its runs, timed or not, include those on the perfect crystal, but not any shared ones behind its elements' energies and its competing phases."]}}